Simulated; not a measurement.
{"material": "P4₂/mnm TaO₂(110) on P4/mmm CuAu(101)", "family": "joints between two conductors", "design": {"substrate": "CuAu", "film": "TaO2", "fit": 1}, "method": "One abrupt interface between two stoichiometric slabs in vacuum, at 0 K, with the film strained to the substrate. Indices are on the axes of each space group's standard setting. Each crystal was relaxed beforehand in r²SCAN+rVV10 in VASP. The learned potential PET-MAD ranked its faces and endings, and with D3 chose the arrangement, and but for magnetic metals and some other magnets set the film's thinning and inner displacements and each slab's far face, which DFT holds as they are. r²SCAN+rVV10 in our DFT code (PAW, 480 eV, dipole correction) relaxed up to 6 Å on each side of the interface, and the same atoms of each slab alone, for up to three pairs of endings. The values are those of the pair with the highest work of separation less the cost of its two cuts, which is the potential's less what the bare slabs gain in DFT. That pair's bare film is then compared, by its shape, with a table, made once beforehand, of the substrates that this library's calculations relaxed for the same cut of its face. Here the most like of them lies clearly above the lowest in a cell that tiles this one, of those with no more paired anions. So the film is also started from that lowest slab, strained to fit, and relaxed and run in the same way as the search's. It ends 0.41 J/m² lower, so the work of separation, the film's bare levels and the contact potential are that film's.", "check_against_measurements": {"summary": "The works were compared with published values for 30 pairs. The 6 pairs of solid elements, whose values rest on estimated surface energies, were 0.27 J/m² off (root mean square), but the 24 of a metal on a carbide, nitride or boride, mostly measured as liquid drops and then raised by 28% (the median by which the solid metals' calculated surface energies exceed their liquids' measured surface tensions), were 1.3 J/m² too high on average, and their differences hardly beat predicting none (1.15 against 1.26 J/m²). The work functions of 41 faces, nearly all of elements, were 0.31 eV off, and 0.11 eV too low on average. Works between other compounds, and the distance, are unchecked. About a fifth of the library was added after this comparison: most of its magnets, ordered alloys and semimetals, every crystal of over 24 atoms, and those with Pr, Nd or a noble gas.", "properties": {"work of separation": {"bar": "missed, with an error in a change of 1.18 J/m², against a bar of 0.45 and 1.44 for predicting no change", "least_change_taken_as_resolved": "1.45 J/m²"}, "contact potential": {"bar": "missed, with an error in a change of 0.41 eV, against a bar of 0.30 and 0.82 for predicting no change", "least_change_taken_as_resolved": "0.45 eV"}}}, "warnings": ["Nothing tests how far the two crystals would react in time, or whether this interface could be grown. Other faces, endings or oxygen contents can give very different values."], "caution": "Some of these results are doubtful; see the notes after them.", "substrate": {"formula": "CuAu", "space_group": "P4/mmm", "lattice_lengths_A": null, "face": "(101)", "cells_in_the_ending": 1, "outer_planes_before_relaxing": "CuAu, CuAu at 2.2 Å", "on_the_relaxed_bare_face": "each element's outermost atom lies at a depth of 0.0 Å for Au and 0.1 Å for Cu", "bare_work_function_eV": 5.04}, "film": {"formula": "TaO2", "space_group": "P4_2/mnm", "lattice_lengths_A": [4.948, 4.948, 2.853], "face": "(110)", "cells_in_the_ending": 1, "outer_planes_before_relaxing": "O, Ta₂O₂ at 1.5 Å", "on_the_relaxed_bare_face": "each element's outermost atom lies at a depth of 0.0 Å for O and 1.2 Å for Ta", "note": "The lattice lengths are the unstrained crystal's, and the bare levels the strained film's.", "bare_work_function_eV": 4.09}, "fit": null, "values": {"work_of_separation_J_per_m2": 0.87, "shortest_distance_across_A": 2.02, "contact_potential_eV": -0.95}, "standard_errors": {}, "definitions": {"work_of_separation_J_per_m2": "The energy to part the interface into two relaxed slabs, with the film still strained.", "shortest_distance_across_A": "The shortest distance between an atom of the substrate and one of the film.", "contact_potential_eV": "The film's work function less the substrate's, on the bare faces that join."}, "search": ["the learned potential PET-MAD, with D3's dispersion, relaxed 32 placings, and has a work of separation of 1.32 J/m² for this one, against its own bare slabs", "CuAu ends, before relaxing and in one cell of its face, in CuAu, CuAu at 2.2 Å", "TaO₂ ends, before relaxing and in one cell of its face, in O, Ta₂O₂ at 1.5 Å", "CuAu's (101) is (111) on the fcc-like axes that are often used for it"], "other_endings": [], "bonding": "shortest distance across 2.02 Å (O–Cu, the film's atom first); contacts within 1.17 times their covalent radii and 0.7 Å of both atoms' shortest: O–Cu 5.1 per nm² at 2.02–2.04 Å, Ta–Cu 2.6 per nm² at 2.58 Å, Ta–Au 5.1 per nm² at 2.83–2.88 Å", "structure": {"cell_A": [[2.898, 0.0, 0.0], [0.0, 13.464, 0.0], [0.0, 0.0, 40.32]], "symbols": "Cu Au Cu Au Cu Au Cu Au Cu Au Cu Au Cu Au Cu Au Cu Au Cu Au Cu Au Cu Au Cu Au Cu Au Cu Au Cu Au Cu Au Cu Au O Ta Ta O O O O Ta Ta O O O O Ta Ta O O O O Ta Ta O O O O Ta Ta O O O O Ta Ta O O O O Ta Ta O O O O Ta Ta O O O", "substrate_atoms": 36, "positions_from_the_learned_potential_A": [[2.9, 3.94, 7.3], [1.45, 1.67, 7.21], [2.89, 1.41, 9.43], [1.45, 3.65, 9.5], [0.0, 3.36, 11.67], [1.45, 1.12, 11.67], [0.0, 0.76, 13.91], [1.46, 2.97, 13.95], [0.02, 2.62, 16.32], [1.46, 0.43, 16.14], [0.03, 0.08, 18.3], [1.5, 2.34, 18.65], [2.9, 8.42, 7.3], [1.45, 6.15, 7.21], [2.89, 5.9, 9.43], [1.45, 8.14, 9.5], [0.0, 7.85, 11.67], [1.45, 5.61, 11.67], [0.0, 5.21, 13.89], [1.45, 7.49, 13.81], [2.89, 7.04, 15.92], [1.46, 4.82, 16.13], [0.03, 4.61, 18.32], [1.42, 7.03, 18.06], [2.9, 12.91, 7.3], [1.45, 10.64, 7.21], [2.89, 10.39, 9.43], [1.45, 12.63, 9.5], [0.0, 12.34, 11.67], [1.45, 10.09, 11.67], [2.89, 9.76, 13.87], [1.45, 12.01, 13.85], [2.89, 11.62, 15.99], [1.43, 9.3, 16.04], [2.84, 9.11, 18.55], [1.43, 11.23, 18.1], [0.11, 9.09, 33.11], [0.11, 5.63, 31.63], [1.56, 8.84, 31.89], [1.56, 6.82, 32.4], [1.56, 4.22, 31.79], [0.11, 8.92, 30.41], [0.1, 5.87, 29.78], [0.11, 9.13, 28.33], [1.55, 5.76, 28.26], [1.55, 3.81, 28.47], [1.56, 7.72, 28.3], [0.1, 5.76, 26.82], [0.1, 9.13, 26.3], [0.1, 5.76, 24.84], [1.56, 9.13, 24.75], [1.55, 7.16, 24.83], [1.55, 4.36, 24.89], [0.11, 9.13, 23.28], [0.1, 5.71, 22.85], [0.15, 9.11, 21.14], [1.54, 5.72, 21.42], [1.54, 3.71, 21.57], [1.59, 7.67, 21.42], [0.09, 5.49, 20.14], [0.11, 2.35, 33.11], [0.11, 12.36, 31.63], [1.56, 2.11, 31.89], [1.56, 0.09, 32.4], [1.56, 10.95, 31.79], [0.11, 2.19, 30.41], [0.1, 12.6, 29.78], [0.11, 2.39, 28.33], [1.55, 12.5, 28.26], [1.55, 10.54, 28.47], [1.56, 0.99, 28.3], [0.1, 12.49, 26.82], [0.1, 2.4, 26.3], [0.1, 12.49, 24.85], [1.55, 2.4, 24.79], [1.55, 0.43, 24.87], [1.55, 11.09, 24.84], [0.1, 2.41, 23.4], [0.1, 12.5, 22.86], [0.09, 2.37, 21.12], [1.54, 12.5, 21.44], [1.58, 10.55, 21.4], [1.55, 1.05, 21.62], [0.09, 12.76, 20.16]], "relaxed_positions_A": [[2.9, 3.94, 7.3], [1.45, 1.67, 7.21], [2.89, 1.41, 9.43], [1.45, 3.65, 9.5], [0.0, 3.36, 11.67], [1.45, 1.12, 11.67], [0.0, 0.74, 13.89], [1.45, 2.95, 13.96], [0.02, 2.57, 16.4], [1.46, 0.39, 16.12], [0.02, 0.07, 18.29], [1.5, 2.37, 18.74], [2.9, 8.42, 7.3], [1.45, 6.15, 7.21], [2.89, 5.9, 9.43], [1.45, 8.14, 9.5], [0.0, 7.85, 11.67], [1.45, 5.61, 11.67], [0.0, 5.2, 13.89], [1.45, 7.49, 13.8], [2.89, 6.99, 15.91], [1.46, 4.77, 16.12], [0.03, 4.65, 18.31], [1.42, 7.04, 18.06], [2.9, 12.91, 7.3], [1.45, 10.64, 7.21], [2.89, 10.39, 9.43], [1.45, 12.63, 9.5], [0.0, 12.34, 11.67], [1.45, 10.09, 11.67], [2.89, 9.74, 13.89], [1.45, 11.99, 13.84], [2.89, 11.57, 15.98], [1.43, 9.26, 16.06], [2.85, 9.13, 18.57], [1.43, 11.24, 18.1], [0.12, 9.08, 33.16], [0.12, 5.62, 31.68], [1.57, 8.84, 31.94], [1.57, 6.82, 32.45], [1.57, 4.21, 31.84], [0.12, 8.91, 30.46], [0.11, 5.86, 29.83], [0.11, 9.12, 28.38], [1.56, 5.76, 28.31], [1.56, 3.8, 28.52], [1.56, 7.71, 28.35], [0.11, 5.75, 26.87], [0.11, 9.12, 26.35], [0.09, 5.75, 24.88], [1.58, 9.12, 24.81], [1.54, 7.17, 24.9], [1.54, 4.34, 24.9], [0.12, 9.12, 23.36], [0.09, 5.77, 22.9], [0.16, 9.12, 21.14], [1.53, 5.72, 21.46], [1.56, 3.74, 21.66], [1.61, 7.68, 21.43], [0.09, 5.49, 20.15], [0.12, 2.35, 33.16], [0.12, 12.35, 31.68], [1.57, 2.11, 31.94], [1.57, 0.09, 32.45], [1.57, 10.94, 31.84], [0.12, 2.18, 30.46], [0.11, 12.59, 29.83], [0.11, 2.39, 28.38], [1.56, 12.49, 28.31], [1.56, 10.53, 28.52], [1.56, 0.98, 28.35], [0.11, 12.48, 26.87], [0.11, 2.39, 26.35], [0.09, 12.48, 24.89], [1.57, 2.39, 24.84], [1.54, 0.43, 24.91], [1.54, 11.07, 24.89], [0.11, 2.39, 23.45], [0.09, 12.47, 22.91], [0.1, 2.38, 21.2], [1.53, 12.51, 21.47], [1.61, 10.56, 21.44], [1.56, 1.03, 21.68], [0.09, 12.77, 20.17]], "largest_force_eV_per_A": 0.052}, "notes_on_the_results": {"warnings": ["The calculated cell of CuAu differs in shape from its measured one by over 5%, so the fit and the strains may not be the real crystal's.", "Alone, the slab of TaO₂ has rearranged, moving an atom of O by 1.4 Å. Its bare levels are that slab's, and the work is measured against it.", "The joined cell is the search's own, and wasn't started again from the lower bare film, so it may not be the lowest. A lower one would have a higher work, and could have another line-up and dipole.", "The comparison with measurements had each search's own bare slabs and joined cell, so it doesn't test a work that is found this way."], "why_null": "Values of lattice_lengths_A and fit that aren't known to be sound are left out."}, "run_times": ["structure search with the learned potential PET-MAD and D3 (84 atoms): 176 s on 16 vCPUs (AMD EPYC).", "r²SCAN+rVV10 relaxation of a slab in our DFT code, 3 runs (36 to 84 atoms): 54 to 283 s each on 16 vCPUs (Intel Xeon).", "r²SCAN+rVV10 single point of a slab in our DFT code, 3 runs (36 to 84 atoms): 80 to 856 s each on 16 vCPUs (Intel Xeon).", "r²SCAN+rVV10 relaxation of the film that starts from the table's slab in our DFT code (48 atoms): 118 s on 16 vCPUs (Intel Xeon).", "r²SCAN+rVV10 single point of the film that starts from the table's slab in our DFT code (48 atoms): 70 s on 16 vCPUs (Intel Xeon)."]}